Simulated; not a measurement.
{"formula": "CaZrIr4Si4", "space_group": "P4/mmm", "property": "plasma frequency and Fermi velocity", "method": {"name": "r²SCAN", "program": "The DFT code and BoltzTraP2 26.3.1", "known_error": "In our tests on 28 metals, its plasma frequencies missed the measured ones by 13% in the median and were mostly too high, most of all in the magnets Fe and FeSn, at 1.7 and 2.6 times the measured."}, "notes": ["BoltzTraP2 interpolated the bands from 14718 irreducible k-points. The sums over the Fermi surface are at 300 K, without spin–orbit coupling. The plasma frequency is Drude's, unscreened. All electrons are taken to have one mean free path λ, which isn't calculated. Correlations that make electrons heavier are left out."], "structure": {"cell": {"a": 4.024, "c": 9.894}, "sites": [["Ca", "1a", 0, 0, 0], ["Zr", "1d", 0.5, 0.5, 0.5], ["Ir", "4i", 0, 0.5, 0.2558], ["Si", "2g", 0, 0, 0.3826], ["Si", "2h", 0.5, 0.5, 0.125]], "relaxed_in": "r²SCAN", "starting_structure": "a calculated one, made by putting other elements into a structure from the Materials Project or the Crystallography Open Database and relaxing it with the learned potential PET-OMat"}, "values": {"plasma_frequency_eV": 3.31, "rms_fermi_velocity_1e5_m_per_s": 5.49, "resistivity_times_mean_free_path_1e-16_ohm_m2": 26.3, "lowest_plasma_frequency_eV": 3.24, "highest_plasma_frequency_eV": 3.35, "resistivity_times_mean_free_path_along_best_axis_1e-16_ohm_m2": 26.1, "resistivity_times_mean_free_path_along_worst_axis_1e-16_ohm_m2": 26.6}, "ground_state": {"method": "r²SCAN", "program": "dft", "energy_above_hull_meV_per_atom": 7, "magnetic_order": "none"}, "notes_on_the_results": {"notes": ["The plasma frequency is 3.35 eV in the ab plane and 3.24 along c, with a root mean square of 3.31. On their own k-mesh, these sums have 0.22 states per eV and atom at the Fermi level.", "The resistivity times λ is 26.1 × 10⁻¹⁶ Ω m² in the ab plane and 26.6 along c, with a harmonic mean of 26.3."]}, "run_times": {"this_property": ["r²SCAN single point with band energies (10 atoms, 294 k-points, bands at 56 k-points): 16 s on 4 vCPUs (AMD EPYC).", "r²SCAN single point with band energies, 24 runs (10 atoms, 294 k-points): from 7 s (bands at 320 k-points) to 40 s (bands at 1,635 k-points) on 16 vCPUs (AMD EPYC), summing to 7.6 min.", "BoltzTraP2, band interpolation and Boltzmann transport, 5 runs (10 atoms, 4 bands): from 4 s (56 irreducible k-points) to 31 s (2,023 irreducible k-points) on 4 vCPUs (AMD EPYC), summing to 53 s.", "BoltzTraP2, band interpolation and Boltzmann transport, 2 runs (10 atoms, 4 bands): 2.8 min (5,610 irreducible k-points) and 19 min (14,718 irreducible k-points) on 32 vCPUs.", "Together these used 13 vCPU-hours."]}}